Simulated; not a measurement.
{"material": "amorphous Hf₇₂La₂₀Al₈ oxide", "family": "amorphous high-κ oxides", "design": {"base": "Hf", "second": "La", "second_percent": 20, "third": "Al", "third_percent": 8, "fourth": null, "fourth_percent": 0, "nitrogen": 0}, "nominal_atomic_percent": {"Al": 2.8, "Hf": 25.17, "La": 6.99, "O": 65.03}, "method": "One cell of this glass, which learned potentials quenched from the melt and DFT then relaxed. One cell's values scatter about the glass's. Springs kept the hot anions from pairing. So fast a quench leaves more disorder than a real glass has, and the composition may really crystallise or unmix. VASP then calculated the cells in r²SCAN+rVV10 at one k-point, without spin. A cell counts as relaxed if no force is over 0.15 eV/Å. A learned potential proposes how the ions follow a strain or a field, and directions in which it slides are pinned. That can leave one cell's modulus a fifth too high. The moduli are Voigt's averages, an upper bound. Neighbours are counted within 1.32 times the cation's usual distance to its three nearest anions, and their means are over the cations. The mean bond length averages each kind of bond's median. The formation energy is from the elements' crystals and molecules, whose runs had their own cutoff and k-meshes, with no correction. The electrons' responses are plain r²SCAN's. The spectrum is of independent electrons on a finer mesh, with the empty bands raised by HSE06's shift. Tauc's line is fitted where α is 30,000 to 200,000 per cm, and no gap is given where it ends well below the cells' lowest transitions. The index is at 633 nm, from ε∞ in a finite field, with that spectrum's dispersion.", "check_against_measurements": {"summary": "Against measurements on dense films and bulk glasses of oxides and oxynitrides, this method's mean error, and its root-mean-square error in a change, were: density 1% low and 5% (45 cases); Young's modulus 18% low and 21% (29 cases); index 1% high and 3% (34 cases); dielectric constant κ 3% low and 37% (76 cases); Tauc gap 13% low and 23% (31 cases, and 1 with no value). Over amorphous materials of all sorts, they were 1% high and 2% for 50 bond lengths, and 1% high and 13% for 53 coordination numbers. No formation energy or thermal conductivity was compared.", "properties": {"density": {"bar": "met", "least_change_taken_as_resolved": "12%"}, "Young's modulus": {"bar": "missed, with an error in a change of 21% (23% among films), against a bar of 11% and 64% for predicting no change", "least_change_taken_as_resolved": "26%"}, "refractive index": {"bar": "missed, with an error in a change of 4.1% among films, against a bar of 3.5% and 19% for predicting no change", "least_change_taken_as_resolved": "7%"}, "dielectric constant κ": {"bar": "missed, with an error in a change of 37% (45% among films), against a bar of 15% and 90% for predicting no change", "least_change_taken_as_resolved": "57%"}, "Tauc gap": {"bar": "missed, with an error in a change of 23%, against a bar of 9% and 39% for predicting no change", "least_change_taken_as_resolved": "26%"}, "mean bond length": {"bar": "missed, with an error in a change of 2.7% among films, against a bar of 2% and 22% for predicting no change", "least_change_taken_as_resolved": "4%"}, "mean coordination number": {"bar": "missed, with an error in a change of 13% (15% among films), against a bar of 10% and 69% for predicting no change", "least_change_taken_as_resolved": "17%"}}}, "atoms_in_the_cell": {"Al": 3, "Hf": 25, "La": 7, "O": 65}, "density_g_per_cm3": 8.411, "youngs_modulus_gpa": 155.482, "mean_coordination": 6.486, "mean_bond_length_angstrom": 2.196, "formation_energy_ev_per_atom": -3.733, "bulk_modulus_gpa": 141.71, "shear_modulus_gpa": 59.023, "failures": [], "structure_from_the_learned_potential": {"cubic_cell_side_angstrom": 10.921, "positions_angstrom": {"Al": [[9.381, 9.682, 5.001], [0.712, 4.539, 9.06], [3.756, 10.192, 3.328]], "Hf": [[1.79, 6.912, 0.656], [2.852, 2.593, 10.696], [8.585, 10.402, 7.661], [10.358, 4.941, 2.935], [1.738, 8.251, 4.509], [4.619, 6.817, 3.103], [2.598, 4.286, 3.121], [9.47, 5.116, 10.779], [0.354, 9.609, 2.117], [5.981, 8.848, 5.09], [8.116, 7.601, 2.524], [6.886, 0.849, 5.037], [9.078, 1.938, 2.186], [4.146, 5.146, 9.276], [1.824, 0.394, 6.864], [10.285, 1.428, 9.523], [4.59, 2.821, 6.209], [7.201, 7.191, 9.223], [5.366, 8.61, 0.632], [6.11, 4.772, 0.886], [1.604, 1.308, 3.136], [1.943, 5.339, 6.0], [2.66, 10.409, 10.754], [8.333, 9.975, 10.893], [5.45, 6.388, 6.672]], "La": [[7.317, 3.521, 8.117], [5.492, 1.308, 1.942], [10.41, 2.748, 5.714], [7.085, 4.436, 4.143], [5.122, 10.847, 8.362], [9.525, 6.516, 6.395], [2.571, 8.146, 8.053]], "O": [[6.039, 8.358, 2.609], [0.299, 5.143, 4.794], [8.907, 6.222, 3.924], [9.16, 3.365, 3.747], [6.749, 10.173, 6.476], [8.623, 4.293, 6.386], [6.922, 3.208, 1.841], [3.894, 8.564, 4.14], [4.283, 9.185, 9.922], [4.539, 3.918, 10.862], [7.953, 8.848, 4.299], [7.61, 0.944, 3.105], [3.504, 5.888, 7.314], [10.208, 3.537, 9.473], [5.58, 6.583, 10.609], [1.187, 7.795, 2.495], [7.363, 9.348, 8.983], [1.174, 7.194, 6.24], [0.837, 3.173, 3.381], [1.236, 1.27, 5.169], [1.315, 8.829, 0.134], [1.951, 10.068, 3.522], [6.471, 10.492, 0.445], [8.902, 0.423, 5.596], [10.696, 8.99, 4.125], [9.074, 1.036, 0.344], [1.509, 0.204, 1.342], [0.135, 1.25, 7.627], [6.314, 1.758, 6.826], [5.78, 4.502, 6.055], [2.737, 2.769, 1.729], [3.586, 1.048, 3.365], [10.478, 0.672, 2.88], [9.858, 3.701, 1.298], [6.731, 6.044, 2.302], [9.755, 10.29, 9.393], [8.468, 1.41, 8.408], [3.72, 7.34, 1.399], [7.252, 7.28, 7.062], [8.928, 6.334, 9.06], [1.318, 1.446, 10.139], [9.605, 9.023, 6.645], [4.644, 3.403, 8.156], [5.997, 5.649, 8.463], [2.327, 4.011, 9.391], [0.602, 4.668, 7.336], [2.837, 6.247, 4.22], [5.478, 10.558, 4.17], [2.885, 6.617, 9.857], [7.492, 8.047, 0.295], [5.907, 6.786, 4.739], [2.986, 3.743, 5.173], [2.459, 10.396, 8.67], [2.001, 9.526, 6.138], [7.549, 4.549, 10.445], [9.508, 6.308, 1.487], [4.737, 8.363, 6.795], [0.422, 5.835, 10.244], [3.695, 1.07, 6.811], [4.044, 10.03, 1.535], [4.069, 1.058, 10.46], [4.523, 4.807, 2.629], [9.319, 9.208, 1.614], [1.352, 5.312, 1.94], [5.75, 2.417, 4.443]]}}, "structure_relaxed_by_dft": {"cubic_cell_side_angstrom": 10.898, "positions_angstrom": {"Al": [[9.371, 9.674, 4.975], [0.706, 4.52, 9.032], [3.749, 10.164, 3.333]], "Hf": [[1.782, 6.901, 0.663], [2.847, 2.585, 10.686], [8.589, 10.387, 7.642], [10.343, 4.935, 2.925], [1.732, 8.23, 4.492], [4.613, 6.799, 3.1], [2.597, 4.278, 3.126], [9.456, 5.116, 10.749], [0.353, 9.591, 2.105], [5.979, 8.827, 5.091], [8.106, 7.594, 2.514], [6.884, 0.842, 5.01], [9.049, 1.943, 2.174], [4.122, 5.128, 9.265], [1.809, 0.386, 6.859], [10.255, 1.423, 9.516], [4.577, 2.798, 6.179], [7.204, 7.154, 9.204], [5.352, 8.589, 0.625], [6.09, 4.777, 0.891], [1.6, 1.31, 3.131], [1.947, 5.33, 5.996], [2.652, 10.384, 10.736], [8.311, 9.945, 10.861], [5.424, 6.377, 6.664]], "La": [[7.272, 3.517, 8.094], [5.467, 1.313, 1.937], [10.383, 2.733, 5.698], [7.07, 4.436, 4.142], [5.118, 10.818, 8.352], [9.521, 6.499, 6.374], [2.57, 8.136, 8.044]], "O": [[6.031, 8.338, 2.595], [0.314, 5.142, 4.771], [8.891, 6.219, 3.914], [9.137, 3.36, 3.73], [6.757, 10.157, 6.463], [8.58, 4.278, 6.356], [6.948, 3.197, 1.796], [3.886, 8.541, 4.134], [4.256, 9.16, 9.899], [4.53, 3.897, 10.848], [7.937, 8.848, 4.286], [7.591, 0.932, 3.081], [3.482, 5.875, 7.312], [10.18, 3.523, 9.452], [5.56, 6.567, 10.614], [1.179, 7.764, 2.499], [7.354, 9.318, 8.962], [1.171, 7.179, 6.231], [0.825, 3.173, 3.359], [1.241, 1.278, 5.167], [1.301, 8.818, 0.153], [1.939, 10.047, 3.505], [6.446, 10.466, 0.428], [8.897, 0.438, 5.572], [10.674, 8.964, 4.103], [9.063, 1.02, 0.342], [1.507, 0.225, 1.335], [0.078, 1.186, 7.604], [6.298, 1.759, 6.795], [5.746, 4.49, 6.048], [2.745, 2.751, 1.746], [3.582, 1.042, 3.38], [10.455, 0.673, 2.875], [9.849, 3.698, 1.28], [6.715, 6.03, 2.315], [9.745, 10.254, 9.375], [8.418, 1.405, 8.417], [3.703, 7.32, 1.405], [7.229, 7.266, 7.049], [8.952, 6.336, 9.0], [1.315, 1.434, 10.102], [9.59, 9.006, 6.614], [4.637, 3.382, 8.142], [5.96, 5.652, 8.456], [2.316, 3.998, 9.38], [0.595, 4.634, 7.307], [2.841, 6.226, 4.219], [5.466, 10.53, 4.162], [2.881, 6.608, 9.845], [7.486, 8.014, 0.288], [5.899, 6.773, 4.735], [2.968, 3.727, 5.166], [2.444, 10.38, 8.652], [1.994, 9.511, 6.114], [7.524, 4.634, 10.396], [9.5, 6.307, 1.474], [4.718, 8.353, 6.802], [0.435, 5.816, 10.22], [3.68, 1.07, 6.811], [4.022, 9.992, 1.538], [4.065, 1.053, 10.444], [4.528, 4.783, 2.623], [9.289, 9.189, 1.618], [1.362, 5.3, 1.932], [5.735, 2.408, 4.416]]}}, "run_times": ["melt and quench on the learned potential PET-MAD-S 1.6 (with VASP's single points, to correct its pressure), 6 runs (100 to 103 atoms): 3,678 to 6,504 s each on 4 vCPUs (AMD EPYC, Intel Xeon).", "r²SCAN+rVV10 relaxation in VASP, 6 runs (100 to 103 atoms): 396 to 1,614 s each on 16 vCPUs (AMD EPYC, Intel Xeon).", "r²SCAN response to a field in VASP, 4 runs (100 to 103 atoms): 1,484 to 3,148 s each on 16 vCPUs (AMD EPYC, Intel Xeon).", "r²SCAN+rVV10 force constants in VASP, 4 runs (100 to 103 atoms): 1,152 to 2,073 s each on 16 vCPUs (AMD EPYC).", "r²SCAN+rVV10 elastic constants in VASP, 6 runs (100 to 103 atoms): 1,629 to 3,327 s each on 16 vCPUs (AMD EPYC, Intel Xeon).", "HSE06 levels in VASP, 4 runs (100 to 103 atoms): 269 to 629 s each on 16 vCPUs (AMD EPYC, Intel Xeon).", "r²SCAN optical spectrum in VASP, 4 runs (100 to 103 atoms): 778 to 1,107 s each on 16 vCPUs (AMD EPYC, Intel Xeon)."]}